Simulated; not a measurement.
{"formula": "Ca6MgZn5", "space_group": "Cmmm", "property": "optical response and colour of a metal", "method": {"name": "r²SCAN", "program": "dft", "known_error": "In our tests on 21 metals, its reflectance near 633 nm missed the measured one by 4 percentage points in the median, but by 19 to 28 in copper, TiN and AuAl₂, and in an earlier test by 38 in VN."}, "notes": ["The spectrum is that of independent particles, without local fields or spin–orbit coupling. The free electrons' damping isn't calculated, but taken as 0.1 eV. The transitions between bands are smeared by 0.1 eV, and their lifetimes, which would smooth peaks and dips, are left out.", "A reflectance is a flat surface's at normal incidence, and the colour is that of its mirror reflection in daylight. They and ε are means over polarisations. The film is free-standing and has that mean ε, and the sunlight is AM1.5G. The sphere is far smaller than the wavelength, and a value for a range is a mean over photon energy. The dip is the lowest clear local minimum from 390 to 750 nm, and its place is only rough.", "The lowest plasmon is taken as the first energy at which ε₁ rises through zero with an ε₂ under 2, or under 5 if that zero is sharp. The strongest peak of energy loss can lie far higher. Over 8 eV ε₁ often grazes zero, so the plasmon can be many eV wide, and another zero could have counted. Its energy hasn't been tested against measurement."], "values": {"unscreened_plasma_energy_of_free_electrons_eV": 5.09, "least_unscreened_plasma_energy_over_polarisations_eV": 4.79, "polarisation_of_plasmon_and_onset": "along c", "lowest_plasmon_eV": 9.43, "interband_onset_eV": null, "reflectance_percent": {"450 nm": 59, "550 nm": 55, "633 nm": 50, "650 nm": 49}, "permittivity_at_633_nm": {"ε1": -3.1, "ε2": 11}, "dip_in_reflectance": {"wavelength_nm": 690, "reflectance_percent": 48}, "interband_ε2": {"0.5 eV": 48, "0.75 eV": 15, "1 eV": 7.8, "1.25 eV": 4.9, "1.5 eV": 4.2, "2 eV": 11, "3 eV": 5.2, "5 eV": 3.1}, "plasmonic_quality_−ε1/ε2_at_633_nm": 0.29, "colour_CIELAB": {"L*": 79, "a*": -3, "b*": -4, "C*": 5}, "sunlight_absorbed_by_an_opaque_piece_percent": 31, "daylight_through_a_10_nm_film_percent": 36, "width_of_hyperbolic_range_eV": 0.0, "absorption_of_a_small_sphere_in_water_um2_per_um3": {"400 to 700 nm": 32, "700 to 1350 nm": 8.8}, "mean_interband_ε2_from_800_to_2500_nm": 12}, "structure": {"cell": {"a": 5.219, "b": 15.711, "c": 7.443}, "sites": [["Ca", "4k", 0, 0, 0.2649], ["Ca", "8n", 0, 0.3282, 0.2547], ["Mg", "2b", 0.5, 0, 0], ["Zn", "2c", 0.5, 0, 0.5], ["Zn", "4i", 0, 0.1548, 0], ["Zn", "4j", 0, 0.1667, 0.5]], "relaxed_in": "r²SCAN", "starting_structure": "a calculated one from the Alexandria database"}, "ground_state": {"method": "r²SCAN", "program": "dft", "energy_above_hull_meV_per_atom": 33, "magnetic_order": "none"}, "notes_on_the_results": {"notes": ["The free electrons' plasma energy is 5.09 eV (5.1 along a, 4.8 along b and 5.4 along c). The plasmon is given for light polarised along c, where the crystal conducts best. With the transitions between bands, the lowest plasmon lies at 9.43 eV, where that polarisation's ε₁ rises through zero and ε₂, with the free electrons' part, is 0.67.", "Up to 8 eV, the mean ε₂ of the transitions between bands has local peaks of 11 at 2.2 eV and 2.7 at 7.2 eV. For light polarised along c, the ε₂ of the transitions between bands is already over 1 at 0.3 eV, the lowest energy that is looked at, so no onset is given. A clear window, in which it stays under 1 just above the plasmon, is looked for only where the plasmon lies under 5 eV.", "Between 0.5 and 5 eV, a small sphere of it in water absorbs with its most prominent peak at 1.69 eV, where its cross-section for each volume is 29 μm² per μm³ and ε is −4.6 + 5.5i for the polarisation that absorbs most. By 5 eV that cross-section has risen further, to 159. The sphere's plasmon needs ε₁ near −3.5 and a small ε₂."]}, "run_times": {"this_property": ["r²SCAN single point with independent-particle optics (12 atoms, 192 k-points, 96-point k-mesh for the optics, 181 bands, k·p interpolation between the k-points): 2.1 min on 4 vCPUs (AMD EPYC)."]}}